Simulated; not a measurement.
{"formula": "GaP", "space_group": "F-43m", "property": "the elastic constants, and the bulk, shear and Young's moduli", "method": {"name": "small strains, starting from the crystal as relaxed in optB88-vdW", "program": "VASP 6.6.1", "run_in": "optB88-vdW", "as_run": ["VASP strained the relaxed crystal, in optB88-vdW."], "in_general": "The cell is strained slightly along each independent direction, its atoms are relaxed, and the elastic constants are read from the stresses, in the ground state's own method and magnetic order. The moduli are Hill's means for a dense polycrystal at 0 K. They say how a perfect crystal gives at first, and nothing of when it yields or breaks. Our DFT code, VASP or ABINIT gives the forces and stresses, and our own scripts fit the constants to them. Outside our DFT code they also relax the atoms, and they correct VASP's stress for its cutoff."}, "notes": ["VASP strained the relaxed crystal, in optB88-vdW."], "values": {"bulk_modulus_in_GPa": 76, "shear_modulus_in_GPa": 51, "Young's_modulus_in_GPa": 124}, "structure": {"cell": {"a": 5.506}, "sites": [["Ga", "4a", 0, 0, 0], ["P", "4c", 0.25, 0.25, 0.25]], "relaxed_in": "optB88-vdW", "starting_structure": "a measured one from the Crystallography Open Database"}, "notes_on_the_results": {"notes": ["Elastic constants in GPa (atoms relaxed under strains of about 1%): C₁₁ = 124, C₁₂ = 52.2, C₄₄ = 64.0.", "A polycrystal, by Hill's mean: bulk modulus 76.1 GPa, shear modulus 50.7 GPa, Young's modulus 124 GPa, Poisson's ratio 0.23."]}, "run_times": {"this_calculation": ["The learned potential PET-OMat, finite-difference Hessian to precondition DFT's relaxation, 2 runs (2 atoms): 10 s each on 4 vCPUs (AMD EPYC).", "VASP, optB88-vdW relaxation in a fixed cell for the elastic constants, 2 runs (2 atoms, 432 k-points, 2 steps): 27 to 38 s each on 16 vCPUs.", "Together these used 19 vCPU-minutes."]}}